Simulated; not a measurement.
{"formula": "Ba2PtO3", "space_group": "Immm", "property": "quasiparticle band gap", "method": {"name": "G₀W₀ from r²SCAN with the DFT code's correction for the incomplete basis, without phonons or spin–orbit coupling, but for the values that name the coupling", "program": "The DFT code, with the basis correction from", "known_error": "In our tests on 13 compounds of Ru, Pd, Os, Ir or Pt, G₀W₀ from r²SCAN with the basis correction and the self-energy's diagonal alone missed 8 measured band gaps by 0.1 eV on average (by 13% in the median) and by 0.3 at worst, and was too wide in 5 and too narrow in 3. It lay from 0.12 eV below to 0.54 eV above the 5 measured optical gaps, which excitons can lower, and differed from them by 10% in the median. Spin–orbit coupling was included in those tests. No compound in those tests contains O, or has a measured gap over 2 eV, so the error may be larger here."}, "notes": ["For the gap with spin–orbit coupling, each band edge is moved as the coupling moves it in r²SCAN.", "Excitons absorb light below this gap: by some tens of meV in a covalent semiconductor, by up to several tenths of an eV in an oxide, and by 1 to 4 eV where molecular ions or separate groups, such as NO₂⁻ or VO₄³⁻, hold them.", "Coordinates of k are in the reciprocal axes of the conventional cell."], "structure": {"cell": {"a": 3.903, "b": 4.079, "c": 13.294}, "sites": [["Ba", "4i", 0, 0, 0.3548], ["Pt", "2a", 0, 0, 0], ["O", "2d", 0.5, 0, 0.5], ["O", "4i", 0, 0, 0.1554]], "relaxed_in": "r²SCAN", "starting_structure": "a calculated one, made by putting other elements into a structure from the Materials Project or the Crystallography Open Database and relaxing it with the learned potential PET-OMat"}, "values": {"band_gap_eV": 1.78, "gap_type": "indirect", "valence_top_at": "zone-boundary point k = (0.5, 0.5, 0)", "conduction_bottom_at": "zone-boundary point k = (0, 0, 1)", "least_direct_gap_eV": 2.27, "least_direct_gap_at": "zone-boundary point k = (0.5, 0.5, 0)", "numerical_error_eV": 0.25, "quasiparticle_weight_at_valence_top": 0.75, "quasiparticle_weight_at_conduction_bottom": 0.77, "gap_between_the_same_states_in_r²SCAN_eV": 0.38, "gap_between_the_same_states_with_bare_exchange_eV": 10.1, "band_gap_with_spin_orbit_eV": 1.8, "least_direct_gap_with_spin_orbit_eV": 2.14}, "ground_state": {"method": "r²SCAN", "program": "dft", "energy_above_hull_meV_per_atom": 0, "band_gap_eV": 0.38, "band_gap_with_spin_orbit_eV": 0.4, "magnetic_order": "none"}, "notes_on_the_results": {"notes": ["On 144 k-points, with the screening and the empty bands cut off at 100 eV, G₀W₀'s gap is an unconverged 1.62 eV between the final edge states. Extrapolating the mesh, from 64 and 144 points, changes that by +0.01 eV. The DFT code's own correction for the incomplete basis, taken from two further runs on that finer mesh, one without it and one with it and with the program's own choice of bands and screening cutoff, changes it by +0.15 eV. The numerical error is about ±0.25 eV, mostly from the basis. The basis's share of that error isn't measured for this crystal, but is taken as 40% of the correction, and at least 0.25 eV.", "G₀W₀ more than doubles r²SCAN's gap, so it depends more than usual on that start. In our tests on 14 such crystals (with an extrapolated basis), a start from HSE06 gave 0.1 to 1.3 eV more, with a median of 0.45.", "The compact d levels of Pt converge very slowly with the basis in GW, so where they form a band edge, the gap rests on the DFT code's correction for that basis, and may be off by a few tenths of an eV. Its accuracy isn't established for Pt, where the error may be larger.", "As is usual, this G₀W₀ takes only the self-energy's diagonal, and linearises the quasiparticle equation. The weights Z are from the runs without the basis correction.", "The DFT code gives the quasiparticle levels and their correction for the basis, and our own scripts extrapolate them in k-points and interpolate them onto a denser mesh of k-points."]}, "run_times": {"this_property": ["G₀W₀@r²SCAN quasiparticle energies with their ground state (6 atoms, 64 k-points, 268 bands, 100 eV screening cutoff): 17 s on 4 vCPUs (AMD EPYC).", "G₀W₀@r²SCAN quasiparticle energies with their ground state (6 atoms, 144 k-points, 268 bands, 100 eV screening cutoff): 14 s on 16 vCPUs (AMD EPYC).", "r²SCAN single point with band energies (6 atoms, 240 k-points, bands at 47 k-points): 8 s on 4 vCPUs (AMD EPYC).", "G₀W₀@r²SCAN quasiparticle energies without the basis correction, with their ground state (6 atoms, 144 k-points, 268 bands, 100 eV screening cutoff): 2.2 min on 4 vCPUs (Intel Xeon).", "G₀W₀@r²SCAN quasiparticle energies with the basis correction, with their ground state (6 atoms, 144 k-points, 172 bands, 100 eV screening cutoff): 2.0 min on 4 vCPUs (Intel Xeon).", "r²SCAN+SOC single point with band energies (6 atoms, 147 k-points, with a search for the band edges over many further k-points): 10 s on 16 vCPUs (AMD EPYC).", "Together these used 25 vCPU-minutes."]}}